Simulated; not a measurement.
{"series": "Responses to fields and strains: Fluorite oxides with 2 Sr on cation sites and 2 anion vacancies, in a cell of 32 formula units, as a (001) film at -2% strain", "what_changes": "the host", "about": "These values are gathered from the members' own records, and the series may have further members that aren't given here. A pair of members is compared in the methods that have both. The methods disagree on it if two put it in opposite orders, each by more than any stated margin, and it's otherwise too close to tell if one is within that margin. Signs are counted likewise. A percentage is null where the mean size is within the margin. Agreement between methods doesn't show that they're right.", "quantities": [{"quantity": "the polar phase's static permittivity normal to the film", "methods_and_checks": ["DFT, for one domain at 0 K, from structures that the learned potential PET-MAD proposed. Each functional has its own relaxations. Against measurements, the static permittivity of stress-free cells in r²SCAN+rVV10 had errors of −31 to +145% (8 values) in HfO2 and its alloys and −11 to +27% (6 values) in ZrO2 and its alloys."], "members": [{"member": "Hf0.5Zr0.5O2", "r²SCAN+rVV10": 25.1, "r²SCAN": 25.5, "PBEsol": 25.9, "LDA": 25.4}, {"member": "HfO2", "r²SCAN+rVV10": 22.0, "r²SCAN": 22.3, "PBEsol": 22.8, "LDA": 21.9}, {"member": "ZrO2", "r²SCAN+rVV10": 28.3, "r²SCAN": 28.7, "PBEsol": 29.2, "LDA": 29.2}], "agreement": {"margin": 0.3, "all methods": {"on_each_member's_sign": {"agree": 3, "disagree": 0}, "on_each_pair's_order": {"agree": 3, "disagree": 0}}, "r²SCAN against r²SCAN+rVV10": {"on_each_member's_sign": {"agree": 3, "disagree": 0}, "on_each_pair's_order": {"agree": 3, "disagree": 0}, "mean_difference": 0.367, "mean_absolute_difference_as_percent_of_the_mean_size": 1.5, "mean_absolute_difference_in_changes_between_members_as_percent_of_their_mean_size": 1.6}, "PBEsol against r²SCAN+rVV10": {"on_each_member's_sign": {"agree": 3, "disagree": 0}, "on_each_pair's_order": {"agree": 3, "disagree": 0}, "mean_difference": 0.833, "mean_absolute_difference_as_percent_of_the_mean_size": 3.3, "mean_absolute_difference_in_changes_between_members_as_percent_of_their_mean_size": 1.6}, "LDA against r²SCAN+rVV10": {"on_each_member's_sign": {"agree": 3, "disagree": 0}, "on_each_pair's_order": {"agree": 3, "disagree": 0}, "mean_difference": 0.367, "mean_absolute_difference_as_percent_of_the_mean_size": 1.7, "mean_absolute_difference_in_changes_between_members_as_percent_of_their_mean_size": 15.9}}}, {"quantity": "the polar phase's e33, in C/m²", "methods_and_checks": ["DFT, for one domain at 0 K, from structures that the learned potential PET-MAD proposed. Each functional has its own relaxations. Signs are for an axis along the polarisation, as counted from the fluorite structure. This quantity wasn't checked against measurements in HfO2 or ZrO2."], "members": [{"member": "Hf0.5Zr0.5O2", "r²SCAN+rVV10": -1.06, "r²SCAN": -0.79, "PBEsol": -0.93, "LDA": -1.29}, {"member": "HfO2", "r²SCAN+rVV10": -0.97, "r²SCAN": -0.76, "PBEsol": -0.87, "LDA": -1.12}, {"member": "ZrO2", "r²SCAN+rVV10": -1.14, "r²SCAN": -0.84, "PBEsol": -1.01, "LDA": -1.44}], "agreement": {"margin": 0.015, "all methods": {"on_each_member's_sign": {"agree": 3, "disagree": 0}, "on_each_pair's_order": {"agree": 3, "disagree": 0}}, "r²SCAN against r²SCAN+rVV10": {"on_each_member's_sign": {"agree": 3, "disagree": 0}, "on_each_pair's_order": {"agree": 3, "disagree": 0}, "mean_difference": 0.26, "mean_absolute_difference_as_percent_of_the_mean_size": 24.6, "mean_absolute_difference_in_changes_between_members_as_percent_of_their_mean_size": 52.9}, "PBEsol against r²SCAN+rVV10": {"on_each_member's_sign": {"agree": 3, "disagree": 0}, "on_each_pair's_order": {"agree": 3, "disagree": 0}, "mean_difference": 0.12, "mean_absolute_difference_as_percent_of_the_mean_size": 11.4, "mean_absolute_difference_in_changes_between_members_as_percent_of_their_mean_size": 17.6}, "LDA against r²SCAN+rVV10": {"on_each_member's_sign": {"agree": 3, "disagree": 0}, "on_each_pair's_order": {"agree": 3, "disagree": 0}, "mean_difference": -0.227, "mean_absolute_difference_as_percent_of_the_mean_size": 21.5, "mean_absolute_difference_in_changes_between_members_as_percent_of_their_mean_size": 88.2}}}, {"quantity": "the polar phase's d33 with its plane clamped, in pm/V", "methods_and_checks": ["DFT, for one domain at 0 K, from structures that the learned potential PET-MAD proposed. Each functional has its own relaxations. Signs are for an axis along the polarisation, as counted from the fluorite structure. This quantity wasn't checked against measurements in HfO2 or ZrO2."], "members": [{"member": "Hf0.5Zr0.5O2", "r²SCAN+rVV10": -2.9, "r²SCAN": -2.15, "PBEsol": -2.61, "LDA": -3.46}, {"member": "HfO2", "r²SCAN+rVV10": -2.53, "r²SCAN": -1.96, "PBEsol": -2.35, "LDA": -2.89}, {"member": "ZrO2", "r²SCAN+rVV10": -3.18, "r²SCAN": -2.32, "PBEsol": -2.86, "LDA": -3.89}], "agreement": {"margin": 0.05, "all methods": {"on_each_member's_sign": {"agree": 3, "disagree": 0}, "on_each_pair's_order": {"agree": 3, "disagree": 0}}, "r²SCAN against r²SCAN+rVV10": {"on_each_member's_sign": {"agree": 3, "disagree": 0}, "on_each_pair's_order": {"agree": 3, "disagree": 0}, "mean_difference": 0.727, "mean_absolute_difference_as_percent_of_the_mean_size": 25.3, "mean_absolute_difference_in_changes_between_members_as_percent_of_their_mean_size": 44.6}, "PBEsol against r²SCAN+rVV10": {"on_each_member's_sign": {"agree": 3, "disagree": 0}, "on_each_pair's_order": {"agree": 3, "disagree": 0}, "mean_difference": 0.263, "mean_absolute_difference_as_percent_of_the_mean_size": 9.2, "mean_absolute_difference_in_changes_between_members_as_percent_of_their_mean_size": 21.5}, "LDA against r²SCAN+rVV10": {"on_each_member's_sign": {"agree": 3, "disagree": 0}, "on_each_pair's_order": {"agree": 3, "disagree": 0}, "mean_difference": -0.543, "mean_absolute_difference_as_percent_of_the_mean_size": 18.9, "mean_absolute_difference_in_changes_between_members_as_percent_of_their_mean_size": 53.8}}}, {"quantity": "the monoclinic phase's static permittivity normal to the film, with its long axis (when stress-free) along the film's normal and its twofold axis in the film's plane", "methods_and_checks": ["DFT, for one domain at 0 K, from structures that the learned potential PET-MAD proposed. Each functional has its own relaxations. Against measurements, the static permittivity of stress-free cells in r²SCAN+rVV10 had errors of −31 to +145% (8 values) in HfO2 and its alloys and −11 to +27% (6 values) in ZrO2 and its alloys."], "members": [{"member": "Hf0.5Zr0.5O2", "r²SCAN+rVV10": 15.8, "r²SCAN": 16.0, "PBEsol": 16.3, "LDA": 15.4}, {"member": "HfO2", "r²SCAN+rVV10": 15.3, "r²SCAN": 15.5, "PBEsol": 15.8, "LDA": 15.1}, {"member": "ZrO2", "r²SCAN+rVV10": 17.2, "r²SCAN": 17.3, "PBEsol": 17.7, "LDA": 17.1}], "agreement": {"margin": 0.2, "all methods": {"on_each_member's_sign": {"agree": 3, "disagree": 0}, "on_each_pair's_order": {"agree": 3, "disagree": 0}}, "r²SCAN against r²SCAN+rVV10": {"on_each_member's_sign": {"agree": 3, "disagree": 0}, "on_each_pair's_order": {"agree": 3, "disagree": 0}, "mean_difference": 0.167, "mean_absolute_difference_as_percent_of_the_mean_size": 1.0, "mean_absolute_difference_in_changes_between_members_as_percent_of_their_mean_size": 5.3}, "PBEsol against r²SCAN+rVV10": {"on_each_member's_sign": {"agree": 3, "disagree": 0}, "on_each_pair's_order": {"agree": 3, "disagree": 0}, "mean_difference": 0.5, "mean_absolute_difference_as_percent_of_the_mean_size": 3.1, "mean_absolute_difference_in_changes_between_members_as_percent_of_their_mean_size": 0.0}, "LDA against r²SCAN+rVV10": {"on_each_member's_sign": {"agree": 3, "disagree": 0}, "on_each_pair's_order": {"agree": 3, "disagree": 0}, "mean_difference": -0.233, "mean_absolute_difference_as_percent_of_the_mean_size": 1.4, "mean_absolute_difference_in_changes_between_members_as_percent_of_their_mean_size": 15.8}}}]}